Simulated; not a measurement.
{"formula": "Na2UNbO6", "space_group": "P4mm", "property": "Bader charges", "method": {"name": "r²SCAN+U (U = 1 eV on uranium), with Bader's analysis of the density", "program": "our DFT code", "known_error": "In our tests on over 100 crystals, our DFT code's and VASP's mean charges of an element differed by 0.01 e in the median, and by about 0.3 e at most, in perchlorates, where our DFT code's match a calculation with all the electrons."}, "notes": ["Sites are numbered by element in the order of the structure's list, and are given only where an element's atoms differ by 0.05 e or more.", "A Bader charge is not an oxidation state: in a salt it's usually smaller, and in an alloy it also counts how the atoms share the space.", "Our own script averages the atoms' charges, and gives any maximum of the density on a bond between two like atoms of a non-metal or metalloid to those atoms.", "The values leave out spin–orbit coupling.", "The remaining notes are on the crystal's structure and ground state.", "The ground state's moments on uranium are the spins alone, without the orbital moments that spin–orbit coupling brings. The real moments on uranium, and their order, may be quite different, or they may vanish.", "In our tests on UO₂, CeO₂ and CeF₃, the gap in r²SCAN+U was about 1 to 3 eV too narrow (against the measured gaps in Chen and Kaltsoyannis, J. Phys. Chem. C 126, 11426, 2022; Lukens et al., Chemical Science, 2023; and Itoh et al., Journal of Luminescence, 2009).", "With spin–orbit coupling a gap in r²SCAN+U is usually too narrow, so it needn't be nearer the real one than the gap without.", "r²SCAN+U can choose the wrong magnetic order, or give one to a crystal that really has none."], "values": {"mean_charges_e": {"Na": 0.9, "U": 2.85, "Nb": 2.84, "O": -1.25}, "charges_of_unlike_sites_e": {"O1": -1.24, "O2": -1.19, "O3": -1.27}, "mean_basin_volumes_Å3": {"Na": 9.6, "U": 15.4, "Nb": 9.4, "O": 16.3}}, "structure": {"cell": {"a": 5.771, "c": 4.259}, "sites": [["Na", "2c", 0.5, 0, 0], ["U", "1a", 0, 0, 0.392], ["Nb", "1b", 0.5, 0.5, 0.4422], ["O", "1a", 0, 0, 0.8882], ["O", "1b", 0.5, 0.5, 0.866], ["O", "4d", 0.2614, 0.2614, 0.3576]], "relaxed_in": "r²SCAN+U (U = 1 eV on uranium)", "starting_structure": "a calculated one from the Alexandria database"}, "ground_state": {"method": "r²SCAN+U", "program": "our DFT code", "energy_above_hull_meV_per_atom": 58, "magnetic_order": "antiferromagnetic"}, "run_times": {"this_property": ["Our DFT code, r²SCAN+U single point with Bader charges (20 atoms, 192 k-points, spin-polarised): 45 s on 16 vCPUs (Intel Xeon)."]}}